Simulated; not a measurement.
{"formula": "Sc3RhCu2", "space_group": "P-3m1", "property": "Bader charges", "method": {"name": "r²SCAN, with Bader's analysis of the density", "program": "our DFT code", "known_error": "In our tests on over 100 crystals, our DFT code's and VASP's mean charges of an element differed by 0.01 e in the median, and by about 0.3 e at most, in perchlorates, where our DFT code's match a calculation with all the electrons."}, "notes": ["Sites are numbered by element in the order of the structure's list, and are given only where an element's atoms differ by 0.05 e or more.", "A Bader charge is not an oxidation state: in a salt it's usually smaller, and in an alloy it also counts how the atoms share the space.", "Our own script averages the atoms' charges, and gives any maximum of the density on a bond between two like atoms of a non-metal or metalloid to those atoms.", "Electrons between the atoms, as in an electride, count as an atom's unless the density has a maximum there."], "values": {"mean_charges_e": {"Sc": 1.52, "Rh": -2.02, "Cu": -1.27}, "charges_of_unlike_sites_e": {"Cu1": -1.07, "Cu2": -1.45, "Cu3": -1.28}, "mean_basin_volumes_Å3": {"Sc": 11.1, "Rh": 26.4, "Cu": 20.7}}, "structure": {"cell": {"a": 4.565, "c": 11.193}, "sites": [["Sc", "2c", 0, 0, 0.2483], ["Sc", "2d", "1/3", "2/3", 0.0835], ["Sc", "2d", "1/3", "2/3", 0.5852], ["Rh", "2d", "1/3", "2/3", 0.834], ["Cu", "1a", 0, 0, 0], ["Cu", "1b", 0, 0, 0.5], ["Cu", "2d", "1/3", "2/3", 0.3341]], "relaxed_in": "r²SCAN", "starting_structure": "a calculated one from the Alexandria database"}, "ground_state": {"method": "r²SCAN", "program": "our DFT code", "energy_above_hull_meV_per_atom": 6, "magnetic_order": "none"}, "run_times": {"this_property": ["Our DFT code, r²SCAN single point with Bader charges (12 atoms, 605 k-points): 45 s on 4 vCPUs (AMD EPYC)."]}}